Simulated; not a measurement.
{"formula": "ZrSnS3", "space_group": "Pnma", "property": "relaxed structure and ground state", "method": {"name": "BLYP", "program": "dft", "in_general": "The crystal is relaxed with density functional theory in a plane-wave PAW code, using BLYP, a GGA functional, with spin. DFT starts from a learned potential's guess (PET-MAD or PET-OMat) where that lies near the starting structure, and from the starting structure too where the guess goes far. A few collinear magnetic orders are tried wherever a moment survives, and the relaxation keeps the starting symmetry unless such an order lowers it. All this is at 0 K, for perfectly ordered crystals, without zero-point energy, spin–orbit coupling, a Hubbard U or long-range dispersion forces."}, "caution": "Some of these results are doubtful; see the notes after them.", "values": {"volume_Å3_per_atom": 33.24, "density_g_per_cm3": 3.06, "formation_energy_eV_per_atom": -1.193, "band_gap_eV": 1.37, "least_direct_gap_eV": 1.41, "magnetic_order": "none"}, "structure": {"cell": {"a": 11.009, "b": 3.823, "c": 15.795}, "sites": [["Zr", "4c", 0.1258, 0.25, 0.059], ["Sn", "4c", 0.147, 0.25, 0.6879], ["S", "4c", 0.0323, 0.25, 0.907], ["S", "4c", 0.2217, 0.25, 0.5249], ["S", "4c", 0.1935, 0.25, 0.2177]], "relaxed_in": "BLYP", "starting_structure": "a measured one from the Crystallography Open Database", "before_relaxation": {"space_group": "Pnma", "cell": {"a": 9.188, "b": 3.717, "c": 13.839}, "sites": [["Zr", "4c", 0.1638, 0.25, 0.0495], ["Sn", "4c", 0.0367, 0.25, 0.6715], ["S", "4c", 0.0123, 0.25, 0.8924], ["S", "4c", 0.1682, 0.25, 0.4918], ["S", "4c", 0.2742, 0.25, 0.2166]]}}, "measured": ["The calculation began from the structure of COD 2001131 (Meetsma et al., Acta Crystallographica C, 1993, doi:10.1107/S0108270193005888)."], "notes_on_the_results": {"notes": ["Relaxed ZrSnS₃: space group Pnma, 20 atoms in the primitive cell, 33.24 Å³ per atom, 3.06 g/cm³", "Neighbours: Zr has 6 S at 2.60 to 2.64 Å [ZrS₆ octahedron, angles 86 to 95°]. Sn has 3 S (2 at 2.64 and 1 at 2.70 Å) [SnS₃ trigonal pyramid]. S1 has 3 Zr (1 at 2.61 and 2 at 2.64 Å). S2 has 2 Zr at 2.60 Å and 1 Sn at 2.70 Å. S3 has 1 Zr at 2.62 Å and 2 Sn at 2.64 Å. The shortest Zr–Sn distance is 3.75 Å, Zr–Zr 3.82 Å and Sn–Sn 3.82 Å.", "The strongest bonds, judged by their lengths, form chains, and the shortest contact between those is Sn–S at 3.68 Å.", "DFT ends in this structure both from the starting structure and from a learned potential's guess.", "Formation energy: −1.193 eV per atom, from hcp Zr (space group P6_3/mmc), grey Sn (space group Fd-3m) and orthorhombic S₈ (space group Fddd).", "Magnetism: no moments survive from a start with parallel spins.", "Band gap (BLYP): 1.37 eV, indirect, from Γ to the zone-boundary point k = (0.5, 0, 0). At their nearest, the two edges' k-points lie 0.29 Å⁻¹ apart. The least direct gap is 1.41 eV, at Γ. Here k is in the reciprocal axes of the conventional cell."], "on_the_method": {"caveats": ["Its layers, chains or molecules are all but unbound in this functional, so its volume probably depends on where the relaxation stopped."]}}, "run_times": {"this_calculation": ["BLYP single point, 2 runs (20 atoms, 20 k-points, spin-polarised): 19 s each on 4 vCPUs (AMD EPYC).", "BLYP relaxation, 5 runs (20 atoms): from 11 s (10 k-points, 2 steps) to 55 s (16 k-points, 13 steps) on 4 vCPUs (AMD EPYC), summing to 3.0 min.", "BLYP relaxation (20 atoms, 60 k-points, 3 steps): 9 s on 16 vCPUs (AMD EPYC).", "BLYP single point with band energies (20 atoms, 12 k-points, bands at 46 k-points): 9 s on 16 vCPUs (AMD EPYC).", "BLYP single point with band energies (20 atoms, 12 k-points, bands at 15 k-points): 14 s on 4 vCPUs (AMD EPYC).", "Together these used 20 vCPU-minutes."]}}